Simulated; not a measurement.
{"formula": "Na3Tl3SnI8", "space_group": "R-3m", "property": "electric field gradients and quadrupole couplings", "method": {"name": "r²SCAN+rVV10", "program": "dft", "known_error": "In our tests on 74 crystals, 83 quadrupole couplings of various elements lay typically 10% from the measured ones, and within 25% four times in five, though small ones can be far off."}, "notes": ["The gradients are for atoms at rest. Vzz is the tensor's principal value of largest size. A coupling is the size of eQVzz/h, for the isotope's tabulated quadrupole moment Q (Stone, IAEA, INDC(NDS)-0833, 2021). A site's number counts its element's sites in the structure's order.", "Spin–orbit coupling is left out, which can move the gradients at and beside Tl, Sn and I. In our tests it moved some heavy elements' by next to nothing, and Bi's in Bi₂Se₃ by over half.", "We haven't compared a gradient at Tl with measurement, so the known error doesn't cover it.", "The remaining notes are on the crystal's structure and ground state.", "Without spin–orbit coupling, the gap in r²SCAN+rVV10 of a halide of Tl or Pb is typically about 10% too narrow.", "With spin–orbit coupling a gap in r²SCAN+rVV10 is usually too narrow, so it needn't be nearer the real one than the gap without."], "values": {"sites": {"Na": {"Vzz_1e21_V_per_m2": 0.058, "asymmetry": 0.08, "isotope": "23Na", "quadrupole_coupling_size_MHz": 0.147, "highest_NQR_line_MHz": 0.073}, "Tl": {"Vzz_1e21_V_per_m2": -3.79, "asymmetry": 0.25}, "Sn": {"Vzz_1e21_V_per_m2": 0.25, "asymmetry": 0.0}, "I1": {"Vzz_1e21_V_per_m2": 3.49, "asymmetry": 0.0, "Vzz_axis": "along c", "isotope": "127I", "quadrupole_coupling_size_MHz": 58.1, "highest_NQR_line_MHz": 17.4}, "I2": {"Vzz_1e21_V_per_m2": 9.99, "asymmetry": 0.36, "Vzz_axis": "towards a neighbouring Sn", "isotope": "127I", "quadrupole_coupling_size_MHz": 166, "highest_NQR_line_MHz": 48.7}}}, "structure": {"cell": {"a": 9.217, "c": 23.994}, "sites": [["Na", "9d", 0.5, 0, 0.5], ["Tl", "9e", 0.5, 0, 0], ["Sn", "3b", 0, 0, 0.5], ["I", "6c", 0, 0, 0.2407], ["I", "18h", 0.1673, 0.8327, 0.5742]], "relaxed_in": "r²SCAN+rVV10", "starting_structure": "a calculated one from the Alexandria database"}, "ground_state": {"method": "r²SCAN+rVV10", "program": "dft", "energy_above_hull_meV_per_atom": 26, "magnetic_order": "none"}, "notes_on_the_results": {"notes": ["By Löwdin's projections, I1's p orbital along the axis of Vzz holds 1.80 electrons, and the two across it 1.83 each on average; I2's p orbital along the axis of Vzz holds 1.74 electrons, and the two across it 1.82 each on average. These counts move charge from anions to cations, so they compare only between sites with like neighbours, and to about 0.03 electron. In our tests an imbalance of under 0.2 electron followed the gradient poorly."]}, "run_times": {"this_property": ["r²SCAN+rVV10 single point with electric field gradients (15 atoms, 4×4×4 k-mesh): 36 s on 4 vCPUs (Intel Xeon).", "r²SCAN+rVV10 single point (15 atoms, 4×4×4 k-mesh): 45 s on 4 vCPUs (Intel Xeon).", "Together these used 5.4 vCPU-minutes."]}}